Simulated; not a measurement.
{"step": "CH2NH* → CH2* + NH*", "face": "Co(0001)", "about": "Part of a network of reactions for the thermal atomic layer deposition of Co on itself. The slab was cut from the crystal at rev-vdW-DF2's lattice (a = 2.478, c = 4.003 Å), and is 6.0 Å thick, with its lowest 50% of atoms held. It's a magnet in rev-vdW-DF2, with up to 1.7 μB on an atom, and the learned potentials that proposed its structures take no spin. In rev-vdW-DF2's tests of this slab with Cl, CO and an adatom, a finer k-mesh than the energies' moved an energy of adsorption by up to 0.02 eV (1.2%), a wider cell (where the site was the same) by 0.01 eV (0.7%), and more held layers by 0.02 eV (0.9%), where the percentages are of those energies' mean size. r²SCAN+rVV10 makes the clean slab a stronger magnet than rev-vdW-DF2 does (1.80 μB an atom against 1.67), and can stand apart on it: counted from CH₄ and H₂, it puts a C atom 0.67 eV higher, against at most 0.13 on the pure metals without spin.", "method": "Plane-wave PAW DFT in our DFT code. rev-vdW-DF2 made the structures and vibrations, from starts that learned potentials proposed, and r²SCAN+rVV10, optB88-vdW and RPBE are single points on those structures. optB88-vdW is close kin to rev-vdW-DF2, so their agreement shows little, and RPBE has no dispersion, so it binds large fragments too weakly. A star marks what is adsorbed. Each fragment is alone in its cell on a clean face, where a film that grows is crowded and rough. Energies are electronic, with no zero-point energy unless they say so. The slab is Co64, with its lowest 32 atoms held, in a cell of 0.85 nm² by 22.5 Å, with a dipole correction. Its k-mesh is 2×2 shifted for structures and 3×3 shifted for energies, which are extrapolated from a Gaussian smearing of 0.2 eV. Each energy had a search for lower electronic states. rev-vdW-DF2's also tested for a magnet, and the other methods have spin only where it found one. Wavenumbers are with the slab held still, so by the reduced mass the stretch of a bond to one of its atoms is too low, by up to about half where that atom is much the lighter. Reactants and products are each at their lowest found, and apart, from runs that aren't among those timed here. Free molecules and solids were relaxed in rev-vdW-DF2 too, in cells and meshes of their own, and each method has one cutoff for them and the slab. Atoms count as bonded within 1.22 times the sum of their covalent radii plus 0.1 Å, and hollows of different stacking aren't told apart.", "search": "The learned potential PET-MAD began 18 scans and 40 guesses with the bonds half made, and refined the lowest, which it also tried at 24 other places. Another learned potential climbed from 32 copies of the lowest tops. DFT tried 2 of the lowest paths, and a lower one may exist. Moves between sites and conformers are taken to be faster than the step. One calculator jumped between all these structures, which is the likely cause of any warning on its trajectory's energy.", "known_errors": ["Against 15 barriers of small molecules on Ru, Rh, Ir and NiAl, derived from measurements (three are those of functionals that match molecular beams, one of them RPBE), the mean absolute error was 0.41 eV (46% of the mean size) in rev-vdW-DF2, 0.50 (55%) in r²SCAN+rVV10, 0.35 (39%) in optB88-vdW and 0.16 (18%) in RPBE. On average rev-vdW-DF2 put the 7 from the gas 0.56 eV (77%) too low, the 5 splittings on the surface 0.29 eV (31%) too low and the 3 recombinations 0.28 eV (22%) too high. In rev-vdW-DF2, 29 differences between them of over 0.2 eV (0.87 on average) were 58% off, and 86% had the right sign. So rev-vdW-DF2 missed our pass mark (0.2 eV and 25%, with differences under 50% off and 85% right in sign). RPBE met it. Trends between faces are barely tested. No measured case had a halogen, a precursor or a large ligand, or was on Mo or a silicide.", "A random 162 steps were searched again on PET-MAD alone, about three times as hard and from another seed. In rev-vdW-DF2 its top was over 0.1 eV lower (about 14% of a typical barrier) in 24, and that much higher in 11. Only 10 of the lower ones were converged saddles that lead to the products, and those were at most 0.5 eV lower.", "As a test of the program alone, VASP made r²SCAN+rVV10 single points on the same structures for 1099 steps of smaller fragments without spin. Its barriers differed from our DFT code's by a mean 0.004 eV (0.6% of their mean size), and by at most 0.03."], "outcome": "The top is a saddle that was converged on DFT's forces, with a negative curvature along its mode. DFT relaxations from its two sides gave the structures before and after it. Those could stop at 0.05 eV/Å, so either may be a shelf and no true minimum.", "top_above_the_reactants_eV": {"rev-vdW-DF2": 0.84, "r²SCAN+rVV10": 0.88, "optB88-vdW": 0.85, "RPBE": 0.92, "range": "0.08 eV, 9% of their mean size (0.04 eV without RPBE)"}, "top_above_the_free_molecule_eV": {"rev-vdW-DF2": -0.69, "r²SCAN+rVV10": -0.83, "optB88-vdW": -0.56, "RPBE": 0.36, "range": "1.19 eV, 195% of their mean size (0.27 eV without RPBE)", "signs": "differ, but only by RPBE's"}, "reaction_energy_eV": {"rev-vdW-DF2": -0.39, "r²SCAN+rVV10": -0.11, "optB88-vdW": -0.38, "RPBE": -0.24, "range": "0.28 eV, 100% of their mean size (0.28 eV without RPBE)", "signs": "agree"}, "rates": {"about": "By transition-state theory, at kT/h over the highest in free energy of the top and the two sides, with no tunnelling, diffusion or count of equivalent paths. Where two fragments meet, a constant is per site, and is to be multiplied by both coverages. The adsorbate's atoms vibrate harmonically on a rigid slab, with imaginary modes and those under 50 cm⁻¹ raised to that, which understates the entropy of what is loosely bound.", "°C": [200, 300, 400], "forward": {"rev-vdW-DF2_zero_point_change_to_the_top_eV": -0.1, "rev-vdW-DF2_prefactor_over_the_top_at_300_°C_per_s": "9.0e+12", "log10_rate_constant_per_s": {"rev-vdW-DF2": [5.0, 6.5, 7.5], "r²SCAN+rVV10": [4.6, 6.1, 7.2], "optB88-vdW": [4.8, 6.3, 7.4], "RPBE": [4.1, 5.7, 6.9], "range": [0.9, 0.8, 0.6], "range_without_RPBE": [0.4, 0.4, 0.3]}}, "backward": {"rev-vdW-DF2_zero_point_change_to_the_top_eV": 0.02, "rev-vdW-DF2_prefactor_over_the_top_at_300_°C_per_s": "8.6e+12", "log10_rate_constant_per_s": {"rev-vdW-DF2": [-0.4, 2.0, 3.6], "r²SCAN+rVV10": [2.1, 4.0, 5.4], "optB88-vdW": [-0.5, 1.9, 3.5], "RPBE": [0.2, 2.5, 4.0], "range": [2.6, 2.1, 1.9], "range_without_RPBE": [2.6, 2.1, 1.9]}}, "from_the_gas": {"about": "Of an ideal gas that is trapped at every collision, and then either leaves or takes this step, on 15 sites a nm².", "collisions_per_site_and_s_at_10_Pa": [15000.0, 14000.0, 13000.0], "log10_chance_per_collision": {"rev-vdW-DF2": [0.0, 0.0, 0.0], "r²SCAN+rVV10": [0.0, 0.0, 0.0], "optB88-vdW": [0.0, -0.1, -0.2], "RPBE": [-7.9, -7.2, -6.7], "range": [7.9, 7.2, 6.7], "range_without_RPBE": [0.0, 0.1, 0.2]}}}, "in_rev-vdW-DF2": {"apart": {"CH2NH*": "C to 2 Co; H to 1 Co; N to 2 Co", "CH2*": "C to 3 Co; H to 1 Co", "NH*": "N to 3 Co"}, "along_the_path": {"before": {"eV_against_the_top_on_the_structures_mesh": -0.77, "parting_C1–N4_Å": 1.4, "bonded": "C to 2 Co; H to 1 Co; N to 2 Co"}, "top": {"eV_against_the_top_on_the_structures_mesh": 0.0, "parting_C1–N4_Å": 1.86, "bonded": "C to 3 Co; N to 3 Co"}, "after": {"eV_against_the_top_on_the_structures_mesh": -1.09, "parting_C1–N4_Å": 2.75, "bonded": "C to 3 Co; H to 1 Co; N to 3 Co"}}, "at_the_top": {"bonds_to_the_slab_Å": {"C1–Co(s)": [1.94, 2.05, 2.3], "N4–Co(s)": [1.88, 1.92, 2.1]}, "own_bonds_Å": {"C1–H2": 1.1, "C1–H3": 1.14, "C1–N4": 1.86, "N4–H5": 1.02}, "bader_charge_e": -0.83, "bader_charges_e": {"C1": -0.32, "H2": 0.07, "H3": 0.03, "N4": -1.01, "H5": 0.39}, "work_function_eV": {"clean": 5.21, "with_it": 4.52}, "d_band_centre_of_the_bonded_atoms_when_clean_eV": -1.39, "moment_of_the_cell_μB": {"clean": 106.89, "with_it": 105.66}, "largest_move_of_a_slab_atom_Å": 0.11, "wavenumbers_cm-1": "578i 179 255 341 465 508 560 595 767 865 926 1355 2584 2994 3374", "structure_Å": "C1 0.00 0.00 1.51; H2 -0.67 0.07 2.38; H3 0.90 -0.61 1.84; N4 0.91 1.62 1.34; H5 0.85 2.00 2.29; Co(s) -1.50 -0.99 0.07; Co(s) 0.96 -1.04 0.02; Co(s) -0.35 1.18 0.01; Co(s) 2.27 1.14 0.07; Co(s) 0.95 3.28 0.07"}}, "notes": ["No barrier was sought between the gas and its adsorbed state."], "run_times": ["a search for a fragment's poses with the learned potential PET-MAD (69 atoms): 97 s on 16 vCPUs (AMD EPYC).", "a search for a step's saddles with the learned potential PET-MAD (69 atoms): 570 s on 16 vCPUs (Intel Xeon).", "rev-vdW-DF2 search for a saddle and its ends in our DFT code, with the learned potential PET-MAD choosing the steps (69 atoms): 795 s on 16 vCPUs (AMD EPYC).", "rev-vdW-DF2 relaxation of a slab in our DFT code (64 atoms): 82 s on 16 vCPUs (Intel Xeon).", "rev-vdW-DF2 single point on a slab in our DFT code, with a search for lower electronic states, 3 runs (64 to 69 atoms): 138 to 294 s each on 16 vCPUs (Intel Xeon).", "r²SCAN+rVV10 single point on a slab in our DFT code, with a search for lower electronic states, 2 runs (64 to 69 atoms): 241 to 323 s each on 16 vCPUs (AMD EPYC).", "optB88-vdW single point on a slab in our DFT code, with a search for lower electronic states, 2 runs (64 to 69 atoms): 217 to 277 s each on 16 vCPUs (AMD EPYC, Intel Xeon).", "RPBE single point on a slab in our DFT code, with a search for lower electronic states, 2 runs (64 to 69 atoms): 122 to 124 s each on 16 vCPUs (AMD EPYC).", "searches for saddles and their ends with a learned potential, and not DFT (69 atoms): 15 s on one shared H100.", "rev-vdW-DF2 force constants of an adsorbate by finite differences in our DFT code (69 atoms): 516 s on 16 vCPUs (AMD EPYC)."]}